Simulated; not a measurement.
{"formula": "CuCrRhSe4", "space_group": "Imma", "property": "plasma frequency and Fermi velocity", "method": {"name": "r²SCAN", "program": "The DFT code and BoltzTraP2 26.3.1", "known_error": "In our tests on 28 metals, its plasma frequencies missed the measured ones by 13% in the median and were mostly too high, most of all in the magnets Fe and FeSn, at 1.7 and 2.6 times the measured."}, "notes": ["BoltzTraP2 interpolated the bands from 125 irreducible k-points. The sums over the Fermi surface are at 300 K, without spin–orbit coupling. The plasma frequency is Drude's, unscreened. All electrons are taken to have one mean free path λ, which isn't calculated. Correlations that make electrons heavier are left out.", "These are the figures of the magnetic order that is given, and can change much with that order.", "The remaining notes are on the crystal's structure and ground state.", "Without a U, r²SCAN can turn an insulating sulfide or selenide with moments into a metal, as r²SCAN did GaV₄S₈ in our tests, though most such metals had no gap in HSE06 either.", "r²SCAN can give a metal moments that are too large, or that the real one lacks, and can choose the wrong order."], "values": {"plasma_frequency_eV": 1.81, "rms_fermi_velocity_1e5_m_per_s": 2.44, "resistivity_times_mean_free_path_1e-16_ohm_m2": 39.4, "lowest_plasma_frequency_eV": 1.71, "highest_plasma_frequency_eV": 1.98, "resistivity_times_mean_free_path_along_best_axis_1e-16_ohm_m2": 33.0, "resistivity_times_mean_free_path_along_worst_axis_1e-16_ohm_m2": 44.6, "spin_polarisation_of_current_percent": 9}, "structure": {"cell": {"a": 7.188, "b": 7.431, "c": 10.303}, "sites": [["Cu", "4e", 0, 0.25, 0.6294], ["Cr", "4c", 0.25, 0.25, 0.25], ["Rh", "4a", 0, 0, 0], ["Se", "8h", 0, 0.0143, 0.2424], ["Se", "8i", 0.2324, 0.25, 0.0059]], "relaxed_in": "r²SCAN", "starting_structure": "a calculated one from the Materials Project"}, "ground_state": {"method": "r²SCAN", "program": "dft", "energy_above_hull_meV_per_atom": 7, "magnetic_order": "ferromagnetic"}, "notes_on_the_results": {"notes": ["The plasma frequency is 1.98 eV along a, 1.74 along c and 1.71 along b, with a root mean square of 1.81.", "The resistivity times λ is 33.0 × 10⁻¹⁶ Ω m² along a, 42.7 along c and 44.6 along b, with a harmonic mean of 39.4.", "The mean plasma frequency is 1.34 eV for the majority spin and 1.23 eV for the minority spin, which add in squares. In these sums the two spins have 0.23 and 0.18 states per eV and atom, with root-mean-square velocities of 2.40 and 2.49 × 10⁵ m/s. With one relaxation time, the current's spin polarisation is 9%, in favour of the majority spin."]}, "run_times": {"this_property": ["r²SCAN single point with band energies, 3 runs (14 atoms, 384 k-points, spin-polarised): from 32 s (bands at 58 k-points) to 61 s (bands at 320 k-points) on 16 vCPUs (AMD EPYC), summing to 2.3 min.", "BoltzTraP2, band interpolation and Boltzmann transport, 2 runs (14 atoms, 9 bands): 3 s (58 irreducible k-points) and 3 s (125 irreducible k-points) on 4 vCPUs (Intel Xeon).", "Together these used 37 vCPU-minutes."]}}